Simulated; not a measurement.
{"formula": "AlH3", "space_group": "R-3c", "property": "relaxed structure and ground state", "method": {"name": "PBEsol", "program": "VASP 6.6.1", "in_general": "The crystal is relaxed with density functional theory in VASP, a plane-wave PAW code, using PBEsol, a GGA functional, with spin. DFT starts from a learned potential's guess (PET-MAD or PET-OMat) where that lies near the starting structure, and from the starting structure too where the guess goes far. A few collinear magnetic orders are tried wherever a moment survives, and the relaxation keeps the starting symmetry unless such an order lowers it. All this is at 0 K, for perfectly ordered crystals, without zero-point energy, spin–orbit coupling, a Hubbard U or long-range dispersion forces. VASP gives the energies, forces and stresses, and our own optimiser moves the atoms and the cell, with the stress corrected for the finite cutoff."}, "structure": {"cell": {"a": 4.341, "c": 11.781}, "sites": [["Al", "6b", 0, 0, 0], ["H", "18e", 0.3469, 0, 0.25]], "relaxed_in": "PBEsol", "starting_structure": "a calculated one from the Materials Project", "before_relaxation": {"space_group": "R-3c", "cell": {"a": 4.407, "c": 11.711}, "sites": [["Al", "6b", 0, 0, 0], ["H", "18e", 0.3674, 0, 0.25]]}}, "values": {"volume_Å3_per_atom": 8.01, "density_g_per_cm3": 1.56, "formation_energy_eV_per_atom": -0.034, "band_gap_eV": 2.36, "least_direct_gap_eV": 2.51, "magnetic_order": "none"}, "notes_on_the_results": {"notes": ["Relaxed AlH₃: space group R-3c, 8 atoms in the primitive cell, 8.01 Å³ per atom, 1.56 g/cm³", "Neighbours: Al has 6 H at 1.73 Å [AlH₆ octahedron]. H has 2 Al at 1.73 Å (135° apart). The shortest Al–Al distance is 3.18 Å.", "Formation energy: −0.034 eV per atom, from fcc Al (space group Fm-3m) and H₂ molecules.", "Magnetism: no moments survive from a start with parallel spins.", "Band gap (PBEsol): 2.36 eV, indirect, from a point near k = (0.18, 0.15, 0.85) to Γ. The least direct gap is 2.51 eV, at Γ. Here k is in the reciprocal axes of the conventional cell."]}, "run_times": {"this_calculation": ["VASP, PBEsol single point, 2 runs (8 atoms): 6 s (7×7×7 k-mesh) and 8 s (4×4×4 k-mesh, spin-polarised, light settings) on 16 vCPUs (AMD EPYC).", "The learned potential PET-OMat, finite-difference Hessian to precondition DFT's relaxation (8 atoms): 10 s on 4 vCPUs (AMD EPYC).", "VASP, PBEsol relaxation (8 atoms, 4×4×4 k-mesh, 5 steps): 13 s on 16 vCPUs (AMD EPYC).", "VASP, PBEsol single point with band energies (8 atoms, 162 k-points, bands at 157 k-points): 12 s on 16 vCPUs (AMD EPYC).", "Together these used 11 vCPU-minutes."]}}